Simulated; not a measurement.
{"formula": "LaFeGa2", "space_group": "Cmmm", "property": "altermagnetism and spin splitting", "method": {"name": "r²SCAN", "program": "dft", "known_error": "Its classing of a given order agreed with a second analysis for all 137 antiferromagnets in our tests, so it is as sure as the calculated order and structure."}, "notes": ["The remaining notes are on the crystal's structure and ground state.", "r²SCAN puts the magnetic metals Cr, Fe and Co too low in energy beside many of their compounds, so one that has been made can seem unstable, most of all where that element is among its competing phases.", "r²SCAN can give a metal moments that are too large, or that the real one lacks, and can choose the wrong order."], "structure": {"cell": {"a": 4.317, "b": 17.67, "c": 4.403}, "sites": [["La", "4i", 0, 0.3558, 0], ["Fe", "4j", 0, 0.0694, 0.5], ["Ga", "2a", 0, 0, 0], ["Ga", "2c", 0.5, 0, 0.5], ["Ga", "4j", 0, 0.2103, 0.5]], "relaxed_in": "r²SCAN", "starting_structure": "a calculated one from the Open Quantum Materials Database"}, "values": {"is_altermagnet": false, "largest_spin_moment_within_a_sphere_μB": 2.75}, "ground_state": {"method": "r²SCAN", "program": "dft", "energy_above_hull_meV_per_atom": 163, "magnetic_order": "antiferromagnetic"}, "notes_on_the_results": {"notes": ["In the calculated order, spins are parallel out to 2.45 Å, and opposed in all of the Fe–Fe pairs at 4.32 Å and in all at 4.40 Å. The real crystal's pattern can be another.", "It isn't an altermagnet, since a translation takes one spin's atoms to the other's, which makes the two spins' bands the same at every k-point. None of the orders that were searched is one."]}}